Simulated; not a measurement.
{"formula": "WFe2Ni", "space_group": "P4/mmm", "property": "relaxed structure and formation energy", "method": {"name": "r²SCAN", "program": "dft", "known_error": "On magnetic metals in our tests, it missed measured formation enthalpies by 0.08 eV per atom and volumes by 2% on average. Its competing phases and elements may have used any of our builds. Put on one zero, their energies agreed within 0.13 meV per atom in nine of ten, but about one magnetic run in fifty ended in another state."}, "notes": ["A learned potential took the relaxation's first steps, and DFT finished it. No distortion of lower symmetry was looked for, except any that an order of spins or orbitals brings, so the crystal may be unstable against one.", "The values with spin–orbit coupling rest on a further run, with no atom moved and the spins started along c. All the others leave it out.", "The hull is built from a list of measured and predicted phases of these elements, in the same method. Most of those were relaxed by a learned potential and then loosely by DFT, which in a few left the potential's cell as it was.", "In our tests the cohesive energies of 22 transition metals missed by 0.4 eV per atom on average, and a compound carries its elements' errors in proportion.", "The states at the Fermi level are averaged over about 0.1 eV.", "The formation energy is relative to bcc W, ferromagnetic bcc Fe and ferromagnetic fcc Ni.", "Our list of phases has no other structure of this formula, so none was compared.", "r²SCAN puts the magnetic metals Cr, Fe and Co too low in energy beside many of their compounds, so one that has been made can seem unstable, most of all where that element is among its competing phases. In our tests, the formation energies of CoSb, Co₂P, Zr₂Co, HfCo₂, FeGe, FeSi and Cr₃Si lay about 0.1 to 0.2 eV per atom above measured ones, but those of Pt's alloys with Cr or Fe (CrPt₃, FePt, FePt₃ and Fe₃Pt) lay about as far below.", "r²SCAN can give a metal moments that are too large, or that the real one lacks, and can choose the wrong order."], "structure": {"cell": {"a": 3.6, "c": 3.66}, "sites": [["W", "1a", 0, 0, 0], ["Fe", "2e", 0, 0.5, 0.5], ["Ni", "1c", 0.5, 0.5, 0]], "relaxed_in": "r²SCAN", "before_relaxation": {"source": "a calculated one from the Alexandria database", "space_group": "P4/mmm", "cell": {"a": 3.658, "c": 3.571}, "sites": [["W", "1a", 0, 0, 0], ["Fe", "2e", 0, 0.5, 0.5], ["Ni", "1c", 0.5, 0.5, 0]]}}, "values": {"formation_energy_eV_per_atom": 0.195, "energy_above_hull_meV_per_atom": 254, "cohesive_energy_eV_per_atom": 5.29, "band_gap_eV": 0.0, "states_at_fermi_level_per_eV_per_atom": 0.49, "unenhanced_sommerfeld_coefficient_mJ_per_K2_per_mol_of_atoms": 1.15, "density_g_per_cm3": 12.4, "volume_Å3_per_atom": 11.86, "magnetic_order": "ferrimagnetic", "kind_of_order_is_decided_in_this_method": true, "net_moment_μB_per_formula_unit": 2.02, "formation_energy_with_spin_orbit_eV_per_atom": 0.199, "band_gap_with_spin_orbit_eV": 0.0, "states_at_fermi_level_with_spin_orbit_per_eV_per_atom": 0.47, "dimensions_of_bonding": 3, "is_polar": false, "nearest_neighbours_Å": {"Fe–Fe": 2.55, "W–Ni": 2.55}, "neighbours": {"W": "4 Ni at 2.55 Å and 8 Fe at 2.57 Å [cuboctahedron]", "Fe": "4 Fe at 2.55 Å, 4 W at 2.57 Å and 4 Ni at 2.57 Å [cuboctahedron]", "Ni": "4 W at 2.55 Å and 8 Fe at 2.57 Å [cuboctahedron]"}, "shortest_distances_of_other_pairs_Å": {"W–W": 3.6, "Ni–Ni": 3.6}, "lowest_mixture_of_other_formulas": [{"formula": "FeNi", "space_group": "P4/mmm", "share_of_atoms": 0.429, "formation_energy_eV_per_atom": -0.105, "structure_is_from": "the Materials Project"}, {"formula": "Fe8Ni", "space_group": "I4/mmm", "share_of_atoms": 0.321, "formation_energy_eV_per_atom": -0.044, "structure_is_from": "Alexandria"}, {"formula": "W", "share_of_atoms": 0.25}], "energy_above_that_mixture_meV_per_atom": 254}, "run_times": {"relaxation_and_ground_state": ["The learned potential PET-OMat, first guess at the structure, which DFT may not use (4 atoms): 10 s on 4 vCPUs (AMD EPYC).", "r²SCAN single point, 3 runs (4 atoms, spin-polarised): from 18 s (200 k-points) to 30 s (588 k-points, light settings) on 4 vCPUs (Intel Xeon), summing to 77 s.", "r²SCAN relaxation (4 atoms, 800 k-points, spin-polarised, 6 steps): 25 s on 4 vCPUs (Intel Xeon).", "r²SCAN relaxation, 5 runs (spin-polarised): from 13 s (8 atoms, 350 k-points, 6 steps) to 31 s (8 atoms, 384 k-points, 6 steps) on 16 vCPUs (Intel Xeon), summing to 1.7 min.", "r²SCAN single point, 16 runs (light settings): from 7 s (4 atoms, 640 k-points) to 32 s (8 atoms, 320 k-points, spin-polarised) on 4 vCPUs (Intel Xeon), summing to 4.5 min.", "r²SCAN single point (8 atoms, 2,106 k-points, spin-polarised): 37 s on 16 vCPUs (Intel Xeon).", "r²SCAN single point with band energies (4 atoms, 4,212 k-points, bands at 382 k-points, spin-polarised): 15 s on 16 vCPUs (Intel Xeon).", "r²SCAN single point with density of states (4 atoms, 2,662 k-points, spin-polarised): 30 s on 4 vCPUs (Intel Xeon).", "r²SCAN+SOC single point with density of states (4 atoms, 2,662 k-points): 30 s on 16 vCPUs (Intel Xeon).", "Together these used 76 vCPU-minutes."]}}